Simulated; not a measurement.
{"formula": "AlAs", "space_group": "P4_2/mnm", "property": "refractive index and optical absorption", "method": {"name": "r²SCAN by independent particles, moved to HSE06's gap, without excitons, local fields, phonons or spin–orbit coupling", "program": "dft", "known_error": "In our tests on 54 crystals with direct gaps over 1.2 eV, it missed the refractive index measured below the gap by 3% on average, while Abbe numbers were about a quarter too high, and absorption near the edge was often only half the measured."}, "notes": ["The onsets share the error of HSE06's gap. In our tests on 150 semiconductors to which it gave 1 to 4 eV, HSE06 missed the measured gap by 0.3 eV on average, and was up to about 1 eV too narrow in ionic ones.", "Coordinates of k are in the reciprocal axes of the conventional cell.", "The remaining notes are on the crystal's structure and ground state.", "The gap in r²SCAN is typically 20 to 30% too narrow, by our tests."], "caution": "Some of these results are doubtful; see the notes after them.", "values": {"refractive_index_at_long_wavelengths": 2.79, "electronic_permittivity": 7.8, "refractive_index_at_589_nm": 3.05, "refractive_index_at_589_nm_by_polarisation": {"across c": 3.08, "along c": 2.99}, "birefringence_at_long_wavelengths": 0.051, "birefringence_at_589_nm": 0.093, "abbe_number": null, "onset_of_direct_absorption_at_1_per_μm_eV": 2.93, "onset_above_band_gap_eV": 0.87, "onset_of_direct_absorption_at_10_per_μm_eV": 3.37, "direct_absorption_at_589_nm_per_μm": 0, "efficiency_of_an_ideal_solar_cell_0.5_μm_thick_by_direct_absorption_percent": 4.7}, "measured": ["Measured on AlAs (sphalerite, F-43m): electronic permittivity 8.16 (extrapolated to high frequency).", "Measured on AlAs (zincblende, F-43m): electronic permittivity 8.16.", "Measured on AlAs (F-43m): electronic permittivity 8.16 (300 K).", "Measured on AlAs (F-43m): refractive index 3 (at 900 nm).", "Measured on AlAs (sphalerite, F-43m): refractive index 3.2 (at 540 nm).", "Measured on AlAs (zincblende, F-43m): refractive index 3.178 (at 573 nm).", "Measured on AlAs (zincblende, F-43m): refractive index 3.1 (300 K).", "Measured on AlAs (F-43m): refractive index 2.98 (at 870 nm).", "Measured on AlAs (F-43m): refractive index 3.1 (approximate).", "Measured on AlAs (zincblende, F-43m): refractive index 3.2 (298 K)."], "structure": {"cell": {"a": 6.894, "c": 4.034}, "sites": [["Al", "4f", 0.1722, 0.1722, 0], ["As", "4g", 0.1867, 0.8133, 0]], "relaxed_in": "r²SCAN", "starting_structure": "a calculated one from the Alexandria database"}, "ground_state": {"method": "r²SCAN", "program": "dft", "energy_above_hull_meV_per_atom": 73, "magnetic_order": "none"}, "notes_on_the_results": {"notes": ["Every transition is moved up by 0.28 eV, which makes the least direct gap 2.28 eV, as in HSE06. The band gap in HSE06 is 2.06 eV, and without phonons nothing is absorbed between the two.", "The transition across r²SCAN's least direct gap, at a point near k = (0.04, 0.04, 0), is weak: its Kane energy 2|p|²/m is 0.05 eV, as a mean over polarisations (0.07 across c and 0.00 along c). The first transition at that point whose mean Kane energy is 1 eV or more lies 0.70 eV higher.", "Direct absorption that is under 1 per μm, but can still matter in a thick piece, begins at the least direct gap of 2.28 eV.", "Some polarisation reaches 1 per μm at 2.88 eV, and at 3.18 eV all of them do, a spread of 0.29 eV. By axis, it is first reached at 2.88 eV across c and 3.18 eV along c.", "Up to 9 eV, the mean ε₂, smoothed, has a peak of 20 at 4.8 eV.", "The mean index rises by 0.2301 from 656 to 486 nm, for an Abbe number of 8.9, which doesn't count, since the crystal absorbs at or near those wavelengths.", "Sunlight (AM1.5G) offers 13.3 mA/cm² above the band gap of 2.06 eV, of which a film 500 nm thick on a mirror, with no reflection at its front, absorbs 3.0 by direct transitions. With only the radiative loss of a perfect absorber with that gap, a film's efficiency would be 4.7%.", "Spin–orbit coupling, which is left out, narrows the band gap by 0.06 eV, and may move the onsets by as much.", "The remaining notes are on the crystal's structure and ground state.", "The crystal lies 73 meV per atom above another structure of this formula, a measured one (COD 1540257) in space group F-43m."]}, "run_times": {"this_property": ["HSE06 single point with band energies (8 atoms, 54 k-points, bands at 2 k-points): 14 s on 16 vCPUs (AMD EPYC).", "r²SCAN single point with independent-particle optics, 2 runs (8 atoms, 80 k-points): 7 s (1 k-point for the optics, 15 empty bands) and 1.8 min (36 empty bands) on 4 vCPUs (AMD EPYC).", "Together these used 11 vCPU-minutes."]}}